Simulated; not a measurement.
{"formula": "Ca4IrSn8", "space_group": "Pmm2", "property": "plasma frequency and Fermi velocity", "method": {"name": "r²SCAN", "program": "The DFT code and BoltzTraP2 26.3.1", "known_error": "In our tests on 28 metals, its plasma frequencies missed the measured ones by 13% in the median and were mostly too high, most of all in the magnets Fe and FeSn, at 1.7 and 2.6 times the measured."}, "notes": ["BoltzTraP2 interpolated the bands from 759 irreducible k-points. The sums over the Fermi surface are at 300 K, without spin–orbit coupling. The plasma frequency is Drude's, unscreened. All electrons are taken to have one mean free path λ, which isn't calculated. Correlations that make electrons heavier are left out."], "structure": {"cell": {"a": 4.533, "b": 4.69, "c": 16.354}, "sites": [["Ca", "1a", 0, 0, 0], ["Ca", "1b", 0, 0.5, 0.481], ["Ca", "1c", 0.5, 0, 0.1758], ["Ca", "1d", 0.5, 0.5, 0.6952], ["Ir", "1a", 0, 0, 0.7887], ["Sn", "1a", 0, 0, 0.3334], ["Sn", "1a", 0, 0, 0.631], ["Sn", "1b", 0, 0.5, 0.1533], ["Sn", "1b", 0, 0.5, 0.8623], ["Sn", "1c", 0.5, 0, 0.518], ["Sn", "1c", 0.5, 0, 0.8626], ["Sn", "1d", 0.5, 0.5, 0.0159], ["Sn", "1d", 0.5, 0.5, 0.3166]], "relaxed_in": "r²SCAN", "starting_structure": "a calculated one from the Alexandria database"}, "values": {"plasma_frequency_eV": 3.52, "rms_fermi_velocity_1e5_m_per_s": 5.1, "resistivity_times_mean_free_path_1e-16_ohm_m2": 22.1, "lowest_plasma_frequency_eV": 2.04, "highest_plasma_frequency_eV": 4.4, "resistivity_times_mean_free_path_along_best_axis_1e-16_ohm_m2": 14.4, "resistivity_times_mean_free_path_along_worst_axis_1e-16_ohm_m2": 57.1}, "ground_state": {"method": "r²SCAN", "program": "dft", "energy_above_hull_meV_per_atom": 115, "magnetic_order": "none"}, "notes_on_the_results": {"notes": ["The plasma frequency is 4.40 eV along a, 3.69 along b and 2.04 along c, with a root mean square of 3.52. On their own k-mesh, these sums have 0.49 states per eV and atom at the Fermi level.", "The resistivity times λ is 14.4 × 10⁻¹⁶ Ω m² along a, 20.4 along b and 57.1 along c, with a harmonic mean of 22.1."]}, "run_times": {"this_property": ["r²SCAN single point with band energies, 7 runs (13 atoms, 140 k-points): from 18 s (bands at 120 k-points) to 2.3 min (bands at 320 k-points) on 16 vCPUs, summing to 6.8 min.", "BoltzTraP2, band interpolation and Boltzmann transport, 4 runs (13 atoms, 9 bands): from 3 s (48 irreducible k-points) to 6 s (759 irreducible k-points) on 4 vCPUs (AMD EPYC), summing to 17 s.", "Together these used 1.8 vCPU-hours."]}}